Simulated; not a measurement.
{"formula": "Mn3Co20B6", "space_group": "Fm-3m", "property": "magnetic ground state among collinear orders", "method": {"name": "r²SCAN", "program": "dft", "known_error": "On metals of V to Ni other than oxides and halides in our tests, it told rightly whether a magnet has a net moment or is an antiferromagnet in 82 of 96, made strong magnets' net moments 14% too large on average, and gave moments to 13 of 22 that have no magnetic order."}, "notes": ["The moments are spins alone, and a site's is that within a sphere whose radius is about 0.4 of its atom's shortest bond.", "A label such as Mn1 counts that element's sites, in the structure's order.", "Moments that are too large can reverse the polarisation's sign, as they do in iron.", "r²SCAN puts the magnetic metals Cr, Fe and Co too low in energy beside many of their compounds, so one that has been made can seem unstable, most of all where that element is among its competing phases.", "In our tests r²SCAN made most magnetic metals' net moments too large, a few by over half. A weak moment can be several times too large, and even a large one may not be real."], "caution": "Some of these results are doubtful; see the notes after them.", "values": {"magnetic_order": "ferromagnetic", "kind_of_order_is_decided_in_this_method": true, "net_moment_μB_per_formula_unit": 37.56, "magnetisation_T": 1.54, "site_moments_μB": {"Mn1": 3.47, "Mn2": 3.45, "Co1": 1.27, "Co2": 1.63, "B": -0.14}, "spin_polarisation_at_fermi_level_percent": -36, "list_of_orders": [{"order": "parallel spins", "energy_meV_per_magnetic_atom": 0}, {"order": "spins opposed in none of the Co1–Mn2 pairs at 2.41 Å, all of the Co2–Mn1 pairs at 2.55 Å and none of the Co1–Co2 pairs at 2.58 Å", "energy_meV_per_magnetic_atom": 26}, {"order": "spins opposed in half of the Co1–Mn2 pairs at 2.41 Å, none of the Co2–Mn1 pairs at 2.55 Å and none of the Co1–Co2 pairs at 2.58 Å", "energy_meV_per_magnetic_atom": 29}]}, "measured": ["Measured on Mn3Co20B6 (alloy, Fm-3m): saturation moment per atom 0.6931 μB (6 K, SQUID magnetometry)."], "structure": {"cell": {"a": 10.434}, "sites": [["Mn", "4a", 0, 0, 0], ["Mn", "8c", 0.25, 0.25, 0.25], ["Co", "32f", 0.3833, 0.3833, 0.3833], ["Co", "48h", 0, 0.173, 0.173], ["B", "24e", 0.2703, 0, 0]], "relaxed_in": "r²SCAN", "starting_structure": "a calculated one from the Materials Project"}, "ground_state": {"method": "r²SCAN", "program": "dft", "energy_above_hull_meV_per_atom": 44}, "notes_on_the_results": {"notes": ["By their coarse meshes of k-points, the list's energies can be several meV off.", "The polarisation is averaged over about 0.1 eV, and is negative since it favours the minority spin.", "This is the lowest state found from ten collinear starts. The list's distances and energies, per Mn or Co atom, are from rougher runs with fewer k-points, on the structure relaxed from parallel spins. With the two compared states relaxed and with the full k-points, the best other state lies 26 meV per Mn or Co atom higher. The list leaves out further states, from +61 up."]}}